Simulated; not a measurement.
{"formula": "Cs2ZrBr5Cl", "space_group": "I4mm", "property": "spin–orbit splittings at the band edges", "method": {"name": "r²SCAN with spin–orbit coupling", "program": "dft", "known_error": "In our tests on 11 semiconductors with no atom heavier than tellurium, r²SCAN's split-off energies were typically 5% under the measured ones (in Carrier and Wei, arXiv:cond-mat/0403409), while its gaps are usually too narrow, and its spin splittings have had only one test against measurement (Sakano et al., arXiv:1205.3005)."}, "notes": ["The bands, and so the gap, were made self-consistent with spin–orbit coupling, with no atom moved.", "Coordinates of k are in the reciprocal axes of the conventional cell.", "The remaining notes are on the crystal's structure and ground state.", "The gap of a halide in r²SCAN+rVV10 is typically 25 to 35% too narrow, by our tests."], "caution": "Some of these results are doubtful; see the notes after them.", "structure": {"cell": {"a": 7.586, "c": 10.707}, "sites": [["Cs", "4b", 0, 0.5, 0], ["Zr", "2a", 0, 0, 0.2479], ["Br", "2a", 0, 0, 0.4944], ["Br", "8c", 0.2456, 0.2456, 0.2503], ["Cl", "2a", 0, 0, 0.0181]], "relaxed_in": "r²SCAN+rVV10", "starting_structure": "a calculated one from the Alexandria database"}, "values": {"r²SCAN_gap_without_the_coupling_eV": 3.09, "r²SCAN_gap_with_the_coupling_eV": 3.01, "valence_top_at": "Γ", "conduction_bottom_at": "zone-boundary point k = (0, 0, 1)", "valence_spin_splitting_meV": 0, "valence_spin_splitting_coefficient_α_eV_Å": 0.06, "conduction_spin_splitting_meV": 0, "conduction_spin_splitting_coefficient_α_eV_Å": "under 0.05"}, "ground_state": {"method": "r²SCAN+rVV10", "program": "dft", "energy_above_hull_meV_per_atom": 2, "magnetic_order": "none"}, "notes_on_the_results": {"notes": ["Without the coupling, the valence edge at Γ has three levels within 55 meV. With it, the second pair of levels there lies 7.6 meV lower than the first, and the third 186 meV lower. The closest fit to one threefold level has a split-off energy of 178 meV. That doesn't count as a value, since without the coupling another level lies only 284 meV beyond them, and may be among those pairs.", "Without the coupling, the conduction edge isn't a threefold level that lies clear of the other bands, so it gets no split-off energy.", "Spins at the valence edge: the band's two branches lie within 1 meV of each other. Near Γ they part by 2αk, with a linear coefficient α of 0.06 eV Å across [0 0 1] and next to nothing along it. The spins circle round the point at right angles to k, in Rashba's pattern. Their component along any one axis makes up at most 50% of their squared length, with each direction of k weighted by its splitting squared. Rashba's pattern makes up 100% of the spins' squared length, with the same weights.", "Spins at the conduction edge: the band's two branches lie within 1 meV of each other. Near the zone-boundary point k = (0, 0, 1) they have no splitting that is linear in k, or one with a coefficient under 0.05 eV Å."]}, "run_times": {"this_property": ["r²SCAN single point, 2 runs (9 atoms): 5 s (3×3×3 k-mesh) and 9 s (5×5×5 k-mesh) on 4 vCPUs.", "r²SCAN single point with band energies, 2 runs (9 atoms, 3×3×3 k-mesh): 8 s (bands at 19 k-points) and 11 s (bands at 38 k-points) on 4 vCPUs (AMD EPYC).", "r²SCAN+SOC single point with band energies (9 atoms, 3×3×3 k-mesh, with a search for the band edges over many further k-points): 20 s on 16 vCPUs (Intel Xeon).", "Together these used 7.5 vCPU-minutes."]}}